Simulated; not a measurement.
{"formula": "NaTmBr4", "space_group": "P2/m", "property": "band gap", "method": {"name": "HSE06, without phonons or spin–orbit coupling", "program": "our DFT code"}, "notes": ["Real 4f levels can lie within the gap, and absorb light below it.", "The remaining notes are on the crystal's structure and ground state.", "Tm is calculated as trivalent, with its 4f electrons held in the core, so their moment and levels are left out. Its PAW file is pslibrary's, regenerated with an added f projector that was set by agreement with VASP.", "Tm's empty 4f level may really lie below the conduction band, and narrow the gap."], "structure": {"cell": {"a": 6.255, "b": 4.077, "c": 7.218, "beta": 90.51}, "sites": [["Na", "1a", 0, 0, 0], ["Tm", "1f", 0, 0.5, 0.5], ["Br", "2m", 0.2511, 0, 0.652], ["Br", "2n", 0.2449, 0.5, 0.1921]], "relaxed_in": "r²SCAN+rVV10", "starting_structure": "a calculated one from the Alexandria database"}, "values": {"band_gap_eV": 4.54, "gap_type": "direct", "valence_top_at": "Γ", "conduction_bottom_at": "Γ", "least_direct_gap_eV": 4.54}, "ground_state": {"method": "r²SCAN+rVV10", "program": "our DFT code", "energy_above_hull_meV_per_atom": 18, "band_gap_eV": 3.82, "magnetic_order_without_4f_moments": "none"}, "notes_on_the_results": {"on_the_method": {"known_error": "In our tests on ten ionic halides to which it gave 4 to 6 eV, HSE06 was 1.1 to 2.6 eV narrower than the measured band gap."}}, "run_times": {"this_property": ["Our DFT code, HSE06 single point with band energies (6 atoms, 45 k-points, bands at 7 k-points): 35 s on 16 vCPUs (Intel Xeon)."]}}